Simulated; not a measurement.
{"material": "amorphous Mg₇₀Cu₂₈.₅Au₁.₅", "nominal_atomic_percent": {"Au": 1.5, "Cu": 28.5, "Mg": 70.0}, "how_its_cells_were_made": "The learned potential PET-MAD-S 1.6 cooled 6 melts of about 100 atoms (starting temperature 1200 to 1400 K) at 13 to 15 K/ps, with its pressure corrected to DFT's, to 45% of their starting temperature, and then to 300 K in a few ps. VASP, in r²SCAN at one k-point, without spin, then relaxed each glass's atoms and volume at 0 K. So fast a quench leaves more disorder than a real glass has, and the composition may really crystallise or unmix.", "cell": "Number 6 of 6. One cell's values scatter about the glass's.", "atoms_in_the_cell": {"Au": 2, "Cu": 28, "Mg": 69}, "structure": {"method": "A learned potential's quench, relaxed in r²SCAN by VASP.", "cubic_cell_side_angstrom": 12.252, "positions_angstrom": {"Au": [[4.21, 4.93, 3.56], [11.82, 3.09, 9.6]], "Cu": [[5.77, 2.87, 3.49], [9.97, 9.3, 6.07], [2.51, 9.56, 1.45], [3.4, 11.3, 10.16], [1.52, 11.13, 8.47], [8.41, 5.63, 8.71], [4.08, 1.41, 11.42], [2.67, 3.49, 11.6], [8.59, 5.38, 5.88], [3.91, 9.19, 3.53], [10.44, 11.18, 0.49], [0.05, 2.81, 2.23], [2.82, 4.87, 5.76], [12.05, 8.19, 5.45], [8.81, 0.97, 12.17], [11.53, 7.61, 2.98], [5.92, 11.1, 3.39], [1.72, 4.65, 9.75], [3.25, 11.63, 0.34], [12.04, 5.23, 2.61], [11.97, 9.38, 1.28], [7.3, 0.36, 9.48], [3.9, 10.83, 7.69], [4.97, 8.17, 7.43], [5.05, 10.14, 1.42], [6.75, 4.82, 10.54], [8.66, 6.59, 11.13], [11.25, 5.87, 4.91]], "Mg": [[9.21, 3.84, 11.1], [3.72, 5.93, 11.39], [9.46, 11.04, 7.86], [2.4, 9.0, 6.23], [9.92, 5.76, 1.21], [5.2, 10.06, 5.64], [0.46, 0.79, 4.08], [7.25, 3.12, 8.51], [9.4, 8.63, 1.42], [12.09, 1.11, 7.67], [9.26, 7.42, 4.18], [7.46, 8.07, 6.47], [11.54, 11.49, 10.09], [4.43, 3.65, 9.67], [2.51, 0.38, 6.41], [4.7, 3.15, 6.43], [7.86, 11.17, 1.53], [2.18, 4.58, 1.87], [4.73, 0.84, 8.74], [8.72, 10.9, 10.82], [6.24, 10.17, 8.78], [4.08, 8.93, 11.66], [7.64, 0.95, 3.61], [0.14, 4.46, 12.06], [1.89, 3.23, 7.61], [11.41, 1.65, 11.95], [3.18, 11.65, 3.15], [4.11, 7.14, 1.94], [1.21, 7.07, 10.24], [9.62, 1.46, 9.37], [6.63, 2.19, 11.26], [5.32, 0.86, 1.67], [10.93, 5.75, 9.7], [3.03, 2.51, 4.0], [1.34, 9.96, 11.31], [7.22, 0.46, 6.95], [10.2, 6.92, 7.05], [3.45, 6.05, 8.09], [0.73, 6.05, 7.1], [7.89, 3.11, 1.58], [1.64, 6.6, 4.12], [6.24, 5.55, 7.14], [10.91, 8.43, 11.27], [9.99, 0.92, 5.49], [1.17, 9.48, 3.58], [7.58, 3.08, 5.52], [6.87, 5.97, 0.68], [4.84, 3.73, 0.96], [4.55, 7.07, 5.12], [6.05, 7.15, 9.65], [10.68, 10.43, 3.45], [2.28, 1.73, 1.13], [0.6, 11.73, 1.35], [10.25, 1.03, 2.26], [3.09, 8.89, 9.03], [10.36, 3.83, 7.22], [1.07, 7.25, 1.01], [5.75, 11.54, 11.41], [9.92, 3.87, 3.79], [12.03, 8.95, 8.3], [6.62, 8.53, 2.99], [1.77, 1.25, 10.14], [5.12, 0.68, 4.98], [7.01, 8.75, 11.98], [12.17, 10.87, 6.12], [8.09, 10.6, 4.86], [8.83, 8.34, 9.18], [6.95, 5.4, 3.72], [0.45, 3.71, 4.9]]}}, "density": {"method": "The volume that VASP's r²SCAN gave after the learned potential's quench.", "known_error": "Against 31 measured amorphous metals it was 3% high on average, and its root-mean-square error in a change was 9%.", "g_per_cm3": 3.48}, "resistivity": {"method": "Calculated by the Kubo–Greenwood formula, in r²SCAN without spin, by our plane-wave PAW DFT code, at 500 eV on a shifted 3×3×3 mesh. The formula's delta function is broadened to a half-width of 0.1 eV at 1/e of its height. The conductivity is averaged over the axes. The structure is VASP's relaxed one, with no thermal motion, so the temperature enters only by the Fermi function. Spin–orbit coupling, localisation beyond the cell, and a real sample's impurities, voids and surfaces are left out.", "known_error": "It narrowly missed our bar on 93 measured amorphous metals with under 40% of Mn, Fe and Co. It was about 10% low on average, and the root-mean-square error of the logarithm was 26% (32% among films), against 53% for one constant. By a split made afterwards, the 71 that are based on transition metals give 21% against 28%, with 83% of clearly different pairs in the right order, where our bar is 85%. All ten that measure over 300 µΩ cm came out at 0.4 to 0.7 of that. Only one of the 93 held nitrogen, and none was a boride or phosphide of an early transition metal.", "cautions": ["Some of these results are doubtful; see the notes after them."], "at_300_k_microohm_cm": 70.6, "at_other_broadenings_microohm_cm": {"0.05 eV": 86.9, "0.2 eV": 71.8, "0.4 eV": 74.0}, "notes_on_the_results": {"cautions": ["Halving or doubling the broadening changes it by over a fifth, so it isn't converged.", "Among the 16 checked alloys that were calculated at under 100 µΩ cm, one constant did nearly as well as this method (27% against 24%), and so good a conductor can need a larger cell."]}}, "density_of_states": {"method": "Our sums over the same levels, in r²SCAN without spin, by our plane-wave PAW DFT code, each broadened by exp(−x²/s²) with s = 0.15 eV, and counting both spins.", "known_error": "It wasn't checked against measurements. A measured Sommerfeld coefficient is larger than the bare one, by the electrons' coupling to vibrations and spins.", "at_the_fermi_level_per_ev_and_atom": 0.28}, "run_times": ["r²SCAN ground state and Kubo–Greenwood sums in our DFT code (99 atoms): 209 s on 16 vCPUs (AMD EPYC)."]}